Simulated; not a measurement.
{"material": "amorphous In₇₆Sn₂₄ oxide", "family": "amorphous oxide semiconductors", "design": {"base": "In", "second": "Sn", "second_percent": 24, "third": null, "third_percent": 0, "fourth": null, "fourth_percent": 0}, "nominal_atomic_percent": {"In": 29.01, "O": 61.83, "Sn": 9.16}, "method": "One cell of this glass, which learned potentials quenched from the melt and DFT then relaxed. One cell's values scatter about the glass's. Springs kept the hot anions from pairing. So fast a quench leaves more disorder than a real glass has, and the composition may really crystallise or unmix. VASP then calculated the cells in r²SCAN+rVV10 at one k-point, without spin. A cell counts as relaxed if no force is over 0.15 eV/Å. A learned potential proposes how the ions follow a strain or a field, and directions in which it slides are pinned. That can leave one cell's modulus a fifth too high. The moduli are Voigt's averages, an upper bound. Neighbours are counted within 1.32 times the cation's usual distance to its three nearest anions, and their means are over the cations. The mean bond length averages each kind of bond's median. The formation energy is from the elements' crystals and molecules, whose runs had their own cutoff and k-meshes, with no correction. The electrons' responses are plain r²SCAN's. ε∞ is from our DFT code, by perturbation theory on a 3×3×3 mesh, with the cells as VASP had relaxed them. The ions' part of κ is VASP's, with Born charges from a finite field at one k-point. The spectrum is VASP's, of independent electrons on a 3×3×3 mesh, with the empty bands raised by HSE06's shift. Tauc's line is fitted where α is 30,000 to 200,000 per cm, and no gap is given where it ends well below the cells' lowest transitions. The index is at 633 nm, from our DFT code's ε∞, with that spectrum's dispersion.", "check_against_measurements": {"summary": "Against measurements on dense films and bulk glasses of oxides and oxynitrides, this method's mean error, and its root-mean-square error in a change, were: density 1% low and 5% (45 cases); Young's modulus 18% low and 21% (29 cases); index 1% high and 3% (34 cases); dielectric constant κ 3% low and 37% (76 cases); Tauc gap 13% low and 23% (31 cases, and 1 with no value). Over amorphous materials of all sorts, they were 1% high and 2% for 50 bond lengths, and 1% high and 13% for 53 coordination numbers. No formation energy or thermal conductivity was compared. Those cases had ε∞ from VASP's finite field at one k-point, so the index and κ with our DFT code's ε∞ haven't been compared with measurements.", "properties": {"density": {"bar": "met", "least_change_taken_as_resolved": "12%"}, "Young's modulus": {"bar": "missed, with an error in a change of 21% (23% among films), against a bar of 11% and 64% for predicting no change", "least_change_taken_as_resolved": "26%"}, "refractive index": {"bar": "missed, with an error in a change of 4.1% among films, against a bar of 3.5% and 19% for predicting no change", "least_change_taken_as_resolved": "7%"}, "dielectric constant κ": {"bar": "missed, with an error in a change of 37% (45% among films), against a bar of 15% and 90% for predicting no change", "least_change_taken_as_resolved": "57%"}, "mean bond length": {"bar": "missed, with an error in a change of 2.7% among films, against a bar of 2% and 22% for predicting no change", "least_change_taken_as_resolved": "4%"}, "mean coordination number": {"bar": "missed, with an error in a change of 13% (15% among films), against a bar of 10% and 69% for predicting no change", "least_change_taken_as_resolved": "17%"}}}, "atoms_in_the_cell": {"In": 28, "O": 60, "Sn": 9}, "density_g_per_cm3": 6.806, "youngs_modulus_gpa": 102.058, "mean_coordination": 5.703, "mean_bond_length_angstrom": 2.137, "formation_energy_ev_per_atom": -1.773, "static_dielectric_constant": 16.06, "refractive_index": 2.195, "bulk_modulus_gpa": 98.009, "shear_modulus_gpa": 38.471, "electronic_dielectric_constant": 4.483, "hse06_gap_between_levels_at_gamma_ev": 2.043, "failures": [], "structure_from_the_learned_potential": {"cubic_cell_side_angstrom": 10.866, "positions_angstrom": {"In": [[5.352, 8.729, 0.861], [5.239, 2.092, 3.823], [10.106, 0.198, 10.832], [9.187, 4.755, 9.325], [3.342, 7.117, 9.729], [4.56, 4.859, 1.137], [2.337, 9.942, 10.774], [1.278, 9.202, 5.992], [8.67, 1.165, 2.879], [5.849, 10.124, 8.857], [7.618, 5.752, 1.503], [2.191, 7.141, 2.266], [9.071, 0.142, 6.009], [7.742, 9.093, 3.056], [2.871, 4.473, 4.211], [0.293, 2.253, 4.908], [7.496, 6.531, 6.444], [7.239, 2.434, 7.48], [0.092, 9.722, 2.842], [0.008, 4.183, 2.208], [2.473, 1.927, 1.776], [0.969, 5.63, 7.156], [9.774, 8.39, 8.131], [6.723, 6.958, 9.367], [3.786, 9.875, 3.451], [7.994, 4.067, 4.291], [4.088, 4.503, 7.39], [6.247, 9.866, 5.727]], "O": [[6.516, 5.064, 3.246], [1.602, 0.836, 6.232], [10.444, 9.838, 6.924], [10.472, 6.508, 8.716], [0.92, 3.661, 6.344], [9.831, 9.065, 10.105], [6.928, 2.706, 5.39], [3.959, 3.092, 5.502], [3.91, 6.088, 3.045], [10.335, 0.459, 4.195], [6.668, 7.474, 2.193], [7.514, 5.313, 8.159], [1.523, 8.094, 10.176], [1.779, 9.136, 4.0], [7.685, 10.756, 4.473], [8.993, 5.513, 5.425], [5.535, 5.992, 5.792], [9.736, 1.981, 6.715], [8.525, 6.435, 10.626], [3.286, 8.81, 1.661], [4.234, 0.449, 8.141], [0.48, 0.707, 9.251], [4.781, 0.405, 5.27], [6.842, 2.086, 2.381], [4.76, 6.422, 8.26], [9.06, 10.216, 1.843], [1.048, 3.028, 0.787], [0.23, 7.794, 1.811], [0.184, 3.781, 8.954], [9.291, 5.532, 2.74], [5.379, 8.854, 7.237], [0.942, 10.858, 1.274], [0.212, 7.198, 5.996], [7.821, 8.066, 7.75], [6.81, 8.922, 10.223], [5.973, 1.163, 10.189], [4.028, 3.438, 2.58], [3.627, 3.632, 10.489], [2.384, 5.403, 8.717], [3.441, 0.976, 3.256], [5.297, 3.011, 8.103], [10.821, 5.309, 0.275], [1.462, 3.083, 3.429], [6.579, 4.243, 0.47], [7.055, 7.982, 4.836], [7.265, 0.252, 7.321], [1.068, 5.743, 3.514], [5.765, 9.892, 2.571], [2.504, 8.271, 7.327], [2.623, 5.827, 0.617], [2.682, 2.558, 8.094], [9.069, 1.835, 0.813], [4.397, 8.277, 4.709], [8.18, 2.855, 9.32], [9.604, 8.489, 3.987], [4.122, 9.12, 9.961], [2.926, 5.7, 6.036], [5.207, 6.631, 0.079], [9.588, 2.981, 3.533], [3.252, 0.921, 0.091]], "Sn": [[5.623, 6.794, 3.891], [3.518, 1.385, 6.514], [1.656, 4.382, 10.315], [4.17, 1.954, 9.525], [10.589, 7.312, 10.79], [0.611, 2.119, 7.87], [7.229, 2.373, 0.267], [10.228, 6.648, 4.236], [4.122, 7.438, 6.57]]}}, "structure_relaxed_by_dft": {"cubic_cell_side_angstrom": 10.855, "positions_angstrom": {"In": [[5.345, 8.73, 0.858], [5.237, 2.075, 3.824], [10.111, 0.231, 10.837], [9.192, 4.749, 9.308], [3.341, 7.1, 9.728], [4.562, 4.85, 1.154], [2.326, 9.943, 10.743], [1.268, 9.172, 5.981], [8.662, 1.176, 2.89], [5.849, 10.109, 8.85], [7.597, 5.773, 1.479], [2.182, 7.14, 2.264], [9.053, 0.154, 6.011], [7.723, 9.102, 3.054], [2.858, 4.463, 4.209], [0.293, 2.254, 4.908], [7.493, 6.522, 6.428], [7.258, 2.461, 7.468], [0.085, 9.718, 2.839], [10.85, 4.157, 2.192], [2.478, 1.923, 1.775], [0.975, 5.644, 7.135], [9.739, 8.398, 8.14], [6.706, 6.931, 9.348], [3.773, 9.862, 3.45], [7.965, 4.07, 4.26], [4.084, 4.487, 7.387], [6.239, 9.852, 5.726]], "O": [[6.485, 5.066, 3.216], [1.6, 0.832, 6.241], [10.419, 9.814, 6.903], [10.465, 6.508, 8.685], [0.926, 3.668, 6.334], [9.831, 9.078, 10.108], [6.918, 2.709, 5.38], [3.957, 3.085, 5.505], [3.894, 6.085, 3.051], [10.33, 0.454, 4.207], [6.654, 7.484, 2.192], [7.523, 5.272, 8.125], [1.524, 8.075, 10.195], [1.772, 9.104, 3.987], [7.67, 10.766, 4.466], [8.982, 5.512, 5.393], [5.532, 5.977, 5.78], [9.72, 1.988, 6.732], [8.516, 6.438, 10.592], [3.285, 8.804, 1.653], [4.232, 0.447, 8.142], [0.516, 0.685, 9.249], [4.77, 0.394, 5.276], [6.838, 2.106, 2.382], [4.764, 6.402, 8.255], [9.044, 10.225, 1.83], [1.046, 3.009, 0.773], [0.209, 7.787, 1.822], [0.186, 3.755, 8.957], [9.265, 5.52, 2.71], [5.356, 8.842, 7.233], [0.953, 0.004, 1.285], [0.233, 7.188, 5.94], [7.794, 8.053, 7.748], [6.805, 8.898, 10.213], [5.98, 1.154, 10.202], [4.029, 3.428, 2.588], [3.631, 3.623, 10.492], [2.378, 5.396, 8.706], [3.438, 0.969, 3.257], [5.314, 3.009, 8.108], [10.811, 5.302, 0.267], [1.458, 3.067, 3.419], [6.578, 4.242, 0.453], [7.046, 7.978, 4.833], [7.253, 0.257, 7.322], [1.053, 5.718, 3.487], [5.752, 9.9, 2.577], [2.481, 8.236, 7.334], [2.62, 5.81, 0.628], [2.693, 2.564, 8.099], [9.091, 1.881, 0.841], [4.381, 8.266, 4.707], [8.193, 2.838, 9.32], [9.576, 8.483, 3.974], [4.112, 9.107, 9.941], [2.926, 5.694, 6.027], [5.208, 6.617, 0.091], [9.579, 2.986, 3.549], [3.257, 0.921, 0.088]], "Sn": [[5.608, 6.788, 3.885], [3.518, 1.378, 6.514], [1.662, 4.371, 10.304], [4.188, 1.954, 9.522], [10.575, 7.309, 10.781], [0.625, 2.109, 7.868], [7.241, 2.379, 0.27], [10.211, 6.642, 4.195], [4.111, 7.424, 6.567]]}}, "run_times": ["melt and quench on the learned potential PET-MAD-S 1.6, 2 runs (102 atoms): 2,707 to 4,583 s each on 16 vCPUs (Intel Xeon).", "r²SCAN response to a field in our DFT code, 4 runs (97 to 102 atoms): 30 to 34 s each on one H100."]}